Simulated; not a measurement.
{"title": "Selective deposition: binding and first reactions of MoOCl₄ [tetrachlorooxomolybdenum] on Si(100)-(2×1), with one OH and one H on each dimer, and every OH on the same side of the row", "notation": "A star marks what is bound to the surface. ·H marks a molecule or ligand that has taken up a hydrogen.", "series": [{"series": "Selective deposition: MoOCl₄ [tetrachlorooxomolybdenum] on each surface", "what_changes": "the surface"}, {"series": "Selective deposition: each precursor on Si(100)-(2×1), with one OH and one H on each dimer, and every OH on the same side of the row", "what_changes": "the precursor"}], "method": {"slab": "The slab was cut from the bulk crystal, with 7 atomic layers and an H-capped back. The lowest 2 layers and their H are held. The best arrangements from annealing with the learned potential PET-MAD-S were at most 0.01 eV lower in DFT. For this record DFT relaxed all but the 32 held atoms of the slab's 84 (Si₅₆H₂₄O₄), in a periodic cell of 10.87 by 10.87 Å at 90° (1.18 nm²) that is 30 Å high.", "dft": "Plane-wave PAW DFT, with a cutoff of 540 eV (around which the plane waves fade out), a 2×2 mesh of k-points shifted from Γ by 0.5 and 0.5 of a step, Gaussian smearing of 0.01 eV and a dipole correction. Each gas is one molecule in a box, at the same cutoff. Structures were converged on r²SCAN+rVV10's own forces, to 0.03 eV/Å unless a doubt says otherwise, by our optimiser, in which a learned potential only chooses the next point. Each energy is then a single point with a search for lower electronic states, magnetic ones included. The values in HSE06-D3(BJ), optB88-vdW and rev-vdW-DF2 are such single points on r²SCAN+rVV10's structures, and not those methods' own minima or saddles. ωB97M-V was run only where r²SCAN+rVV10 gives the slab a gap of over 1.2 eV in all the states concerned.", "search_for_poses": "Poses of the whole molecule were proposed by the learned potential PET-MAD-S 1.6.0 and another learned potential, from 208 starts and by brief heating. DFT relaxed 7 of the lowest. The bound state is the lowest that stayed whole, of those and of the reactions' own starts, and a lower one may exist.", "search_for_reactions": "The sorts of reaction were chosen by rule, from the molecule's groups and the face's sites. Each was searched with the potential PET-MAD (PET-MAD-S 1.6, learned from r²SCAN without spin), with D3(BJ) added, from many docked starts at a few sites of each kind and from the lowest poses, by climbing from half-made bonds and by driving them. A second search with a learned potential proposed further paths. DFT followed the likeliest paths of the likeliest sorts, going by their tops and by how firmly their products are held. A product is its own path's, and a lower one may lie at another site. A saddle has a negative curvature in DFT, and was followed down on both sides. No barrier was searched for between the gas, the bound state and a path's own start. A lower path, or another reaction altogether, may exist.", "warnings": "The optimiser's points go through the program's interface for dynamics, which can warn of a trajectory's energy whenever the search jumps to an unrelated structure. A real change of electronic state at a given structure shows against its single point, and is then listed as a doubt.", "states": "All of these are r²SCAN+rVV10's, unless a key names another method. An atom's number is its place in the cell, and a bonded neighbour is any atom within about 1.3 times the sum of the covalent radii, which at a saddle can be a mere contact. Energies count from the surface before the step, with any arriving gas far away. An imaginary wavenumber is from DFT's curvature along a direction that the optimiser's model gave, so its size is a lower limit. Bader's charges are left out where their basins were doubtful, and on a slab with covalent bonds between like atoms, where their signs can mislead. Löwdin's are on another scale, and are too positive by the electrons that their orbitals miss, as their mean shows. Atoms' moments are Hirshfeld's. A slab's gap and edges are those of the whole thin slab at its k-points, surface states and underside included, so they aren't the material's own. Those points omit Γ, so they can overstate even the slab's gap, and serve only to compare states. Where a molecule has no bound empty level, its LUMO is a state of its box. The dipole is the whole cell's, and is positive where its positive end is on top. Lists of vibrations hold the other atoms still, and so can give a smaller imaginary one. Positions are those of the molecule and the atoms that hold it, with the vacuum along +z."}, "known_errors": ["This method's transition states missed our check against measurements: r²SCAN+rVV10 put 18 of 19, mostly of small molecules on silicon and metals, lower against the gas than experiments do, and was off by 0.38 eV on average (76% of their mean size, or 3.7 decades in a rate at 250 °C), and rev-vdW-DF2 by 0.30 eV (59%). A second check judged r²SCAN+rVV10's mean errors by pass marks that we fixed beforehand. Its measurements are mostly of small molecules, and its desorptions mostly of weakly bound ones, near 200 K. The 55 free-energy barriers to desorption from metals were 22% off, mostly too high, which passes, but is no better than guessing one value for all (rev-vdW-DF2 was 30% off, mostly too low, and misses). Without Au and Ag r²SCAN+rVV10's error is 32%, which would miss. The 31 on bare oxides and graphite were 18% off, which passes (rev-vdW-DF2 was 29% off, and misses). The 20 prefactors of desorption were 1.5 decades off, mostly too high, which only just passes, but is no better than guessing one value for all. The 16 free-energy barriers to a first reaction on metals were 26% off, mostly too low, which misses (rev-vdW-DF2 was 26% off, mostly too low, and misses). The 14 free-energy barriers to a layer's decomposition on metals were 51% off, mostly too high, which misses, and is no better than guessing one value for all (rev-vdW-DF2 was 50% off, and misses). The worst was four times too high, in a perfect layer that left its fragments no free site, and 3 more layers gave no value. The 10 chances that a precursor reacts at a collision were 4.2 decades off, too high in 8, which misses, and is no better than guessing one value for all (rev-vdW-DF2 was 4.0 decades off, too high in 8, and misses). About half of those references are our estimates from the dose that saturates a face, whereas the calculation is for its best site. The 12 chances that H₂ or CH₄ reacts at a collision with a metal were 1.6 decades off, too high in 12, which passes (rev-vdW-DF2 was 1.0 decades off, too high in 10, and passes). The 43 full layers' densities were 27% off, which misses. On metals the outcome was right for 42 of 43 molecules that react on heating, and 18 of 27 that leave whole, which misses. Another 5 of its slowest cases hadn't ended. No rate was checked for a precursor of Mo, Ru or Hf, on a native oxide, or for any precursor on a layer.", "In r²SCAN+rVV10, 39 bound states moved by 0.02 eV on average (1% of the binding), and by 0.2 eV at most. The tops of 34 fastest reactions moved by 0.11 eV (11% of the barrier): four were lower by 0.1 to 0.5 eV, and three were higher, the worst by 0.8 and 1.2 eV. Once a slower reaction's top fell by 0.5 eV, which made it the fastest. Both searches share their potentials and their rules for sites, so they can miss the same path.", "Outside the rates, energies are electronic ones, extrapolated to no smearing, with no zero-point, thermal or entropy terms and no spin–orbit coupling. They hold for this slab and coverage, and the slab's size wasn't varied for this case.", "The face is one ideal slab, without steps, defects or impurities other than any that its description names, and it carries one such molecule in each cell.", "These are calculated steps on ideal slabs, and no forecast of whether or where a film grows, even where the methods agree. A rule that we built on such steps called 22 of 50 published cases of selective deposition rightly (44%), where always saying “no selectivity” gets 25."], "doubts": ["Some of these results are doubtful; see the notes after them."], "binding": {"value": {"quantity": "adsorption energy, which is negative where it binds. With its sign turned it's the barrier to desorption, if none lies in the way of adsorption", "eV": {"r²SCAN+rVV10": -1.31, "HSE06-D3(BJ)": -1.4, "optB88-vdW": -1.32, "rev-vdW-DF2": -1.13}, "agreement": "The slab's 4 methods with dispersion agree on the sign, and span 0.27 eV, or 21% of r²SCAN+rVV10's value."}, "relaxed_poses_above_the_lowest_in_r²SCAN+rVV10_eV": "0.00 (it reacted), 0.14 (it reacted), 0.51, 0.51, 0.53 (it reacted), 0.58 (it reacted), 0.66. These are the relaxations' own energies, before any search for a lower magnetic state.", "held_by": "1 bond between its Mo and the face's O and 3 hydrogen bonds between its Cl and the face's H", "shortest_distances_Å": {"its Mo to the face's O": 2.39, "its Cl to the face's H": 2.2}, "its_most_stretched_bond": "Mo–Cl, by 5%", "states": {"the surface alone": {"bonded_neighbours_Å": {"O73": "H74 0.96, Si49 1.67", "H76": "O75 0.96"}, "loewdin_charges_e": {"O73": -0.75, "H76": 0.43, "mean of all atoms": 0.04}, "gap_eV": {"r²SCAN+rVV10": 1.54, "HSE06-D3(BJ)": 1.99}, "band_edges_from_the_vacuum_eV": {"r²SCAN+rVV10": {"highest_filled": -4.92, "lowest_empty": -3.38}, "HSE06-D3(BJ)": {"highest_filled": -5.22, "lowest_empty": -3.23}}, "dipole_e_Å": 0.22}, "the free molecule": {"bonded_neighbours_Å": {"Mo85": "O86 1.65, Cl90 2.29, Cl87 2.29, Cl89 2.29, Cl88 2.29", "Cl88": "Mo85 2.29"}, "loewdin_charges_e": {"Mo85": 1.43, "Cl88": -0.23, "mean of all atoms": 0.04}, "homo_lumo_gap_eV": {"r²SCAN+rVV10": 1.66, "HSE06-D3(BJ)": 2.49}}, "the bound molecule": {"bonded_neighbours_Å": {"O73": "H74 0.97, Si49 1.68, Mo85 2.39", "H76": "O75 0.97", "Mo85": "O86 1.65, O73 2.39, Cl87 2.32, Cl89 2.36, Cl90 2.38, Cl88 2.41", "Cl88": "Mo85 2.41"}, "loewdin_charges_e": {"O73": -0.73, "H76": 0.4, "Mo85": 1.37, "Cl88": -0.39, "mean of all atoms": 0.04}, "moments_muB": {"cell": -1.0, "Mo85": -0.65}, "gap_eV": {"r²SCAN+rVV10": 0.0, "HSE06-D3(BJ)": 0.0}, "dipole_e_Å": -0.91}}, "vibrations": {"method": "r²SCAN+rVV10, harmonic, with imaginary wavenumbers written as negative", "moving_atoms": "HCl4MoO2", "zero_point_energy_less_the_reactants_eV": 0.02, "wavenumbers_per_cm": [3717, 1050, 966, 649, 373, 343, 324, 297, 286, 267, 234, 231, 205, 186, 164, 158, 143, 116, 92, 70, 62, 55, 41, 28]}, "positions_Å": "Si49 3.33 4.82 14.96; O73 3.11 5.02 16.61; H74 3.88 4.82 17.17; O75 5.63 7.96 16.59; H76 4.70 8.05 16.87; Mo85 1.65 6.16 18.13; O86 0.64 7.02 19.10; Cl87 3.66 6.17 19.30; Cl88 2.50 7.99 16.80; Cl89 1.27 3.95 18.87; Cl90 0.21 5.64 16.32"}, "notes_on_the_binding": ["HSE06-D3(BJ)'s values are less sure, since the program warned of the bound molecule (excitonic instability)."], "reactions": [{"sort": "exchange of its Cl with the face's O–H", "equation": "O–H* + MoOCl₄ → O–MoOCl₃* + HCl", "reacting_bonds": {"where_the_path's_search_began": "at an OH bonded to one Si, with that group's own hydrogen", "bonds_to_form": ["H74–Cl89", "Mo85–O73"], "bonds_to_break": ["O73–H74"], "bonds_free_to_break_or_stay": ["Mo85–Cl89"]}, "outcome": "One saddle was found on the path.", "doubts": ["Some of these results are doubtful; see the notes after them."], "values": [{"quantity": "energy of the highest saddle, from the reactants apart", "eV": {"r²SCAN+rVV10": -2.25, "HSE06-D3(BJ)": -2.71, "optB88-vdW": -1.85, "rev-vdW-DF2": -1.58}, "agreement": "The slab's 4 methods with dispersion agree on the sign, and span 1.13 eV, or 50% of r²SCAN+rVV10's value."}, {"quantity": "largest rise to a saddle on the path itself", "definition": "The energy of the saddle less that of the path's start. It isn't that of the equation as written, since other bonds have changed too (in the path's start, Si49–O86 and Si52–O86 formed, and Mo85–O86 parted).", "eV": {"r²SCAN+rVV10": 0.38, "HSE06-D3(BJ)": 0.4, "optB88-vdW": 0.35, "rev-vdW-DF2": 0.35}, "agreement": "The slab's 4 methods with dispersion span 0.05 eV, or 13% of r²SCAN+rVV10's value."}, {"quantity": "reaction energy with all the products on the surface, from the reactants apart", "eV": {"r²SCAN+rVV10": -2.53, "HSE06-D3(BJ)": -3.09, "optB88-vdW": -2.19, "rev-vdW-DF2": -1.89}, "agreement": "The slab's 4 methods with dispersion agree on the sign, and span 1.20 eV, or 47% of r²SCAN+rVV10's value."}, {"quantity": "reaction energy with the by-product in the gas, from the reactants apart", "eV": {"r²SCAN+rVV10": -2.24, "HSE06-D3(BJ)": -2.76, "optB88-vdW": -1.86, "rev-vdW-DF2": -1.61}, "agreement": "The slab's 4 methods with dispersion agree on the sign, and span 1.15 eV, or 51% of r²SCAN+rVV10's value."}, {"quantity": "desorption energy of the by-product, which includes the surface's relaxation afterwards, with no barrier searched for", "eV": {"r²SCAN+rVV10": 0.29, "HSE06-D3(BJ)": 0.32, "optB88-vdW": 0.33, "rev-vdW-DF2": 0.28}, "agreement": "The slab's 4 methods with dispersion agree on the sign, and span 0.05 eV, or 17% of r²SCAN+rVV10's value."}], "states": [{"state": "the path's start", "is": "a minimum", "energy_eV": -2.63, "lengths_Å": {"H74–Cl89": 2.24, "Mo85–O73": 2.12, "O73–H74": 0.98, "Mo85–Cl89": 2.44}, "bonded_neighbours_Å": {"O73": "H74 0.98, Si49 1.74, Mo85 2.12", "H74": "O73 0.98", "Mo85": "O73 2.12, Cl90 2.24, Cl87 2.24, Cl88 2.35, Cl89 2.44", "Cl89": "Mo85 2.44"}, "loewdin_charges_e": {"O73": -0.67, "H74": 0.42, "Mo85": 1.2, "Cl89": -0.4, "mean of all atoms": 0.04}, "moments_muB": {"cell": 2.0, "Mo85": 1.59, "Cl88": 0.11}, "gap_eV": {"r²SCAN+rVV10": 0.71, "HSE06-D3(BJ)": 1.39}, "dipole_e_Å": -0.52, "other_bonds_since_the_reactants": "Si49–O86 and Si52–O86 formed, and Si49–Si52 and Mo85–O86 parted"}, {"state": "the saddle", "is": "a saddle", "energy_eV": -2.25, "lengths_Å": {"H74–Cl89": 1.52, "Mo85–O73": 2.0, "O73–H74": 1.23, "Mo85–Cl89": 3.12}, "angles_deg": {"O73–H74–Cl89": 157, "Mo85–Cl89–H74": 50, "H74–O73–Mo85": 95, "Cl89–Mo85–O73": 58}, "imaginary_wavenumber_per_cm": 402, "bonded_neighbours_Å": {"O73": "H74 1.23, Si49 1.70, Mo85 2.00", "H74": "O73 1.23, Cl89 1.52", "Mo85": "O73 2.00, O86 2.44, Cl87 2.24, Cl90 2.24, Cl88 2.28", "Cl89": "H74 1.52"}, "loewdin_charges_e": {"O73": -0.68, "H74": 0.29, "Mo85": 1.23, "Cl89": -0.35, "mean of all atoms": 0.04}, "moments_muB": {"cell": 2.0, "Mo85": 1.56, "Cl90": 0.13, "Cl87": 0.11}, "gap_eV": {"r²SCAN+rVV10": 1.04, "HSE06-D3(BJ)": 1.69}, "dipole_e_Å": -0.43, "other_bonds_since_the_reactants": "Si49–O86 and Si52–O86 formed, and Si49–Si52 and Mo85–O86 parted"}, {"state": "the path's end", "is": "a minimum", "energy_eV": -2.53, "lengths_Å": {"H74–Cl89": 1.31, "Mo85–O73": 1.92, "O73–H74": 1.74, "Mo85–Cl89": 4.03}, "bonded_neighbours_Å": {"O73": "Si49 1.68, Mo85 1.92", "H74": "Cl89 1.31", "Mo85": "O73 1.92, O86 2.32, Cl87 2.25, Cl90 2.26, Cl88 2.27", "Cl89": "H74 1.31"}, "loewdin_charges_e": {"O73": -0.7, "H74": 0.26, "Mo85": 1.24, "Cl89": -0.2, "mean of all atoms": 0.04}, "moments_muB": {"cell": 2.0, "Mo85": 1.55, "Cl90": 0.16}, "gap_eV": {"r²SCAN+rVV10": 1.52, "HSE06-D3(BJ)": 2.01}, "dipole_e_Å": -0.5, "other_bonds_since_the_reactants": "Si49–O86 and Si52–O86 formed, and Si49–Si52 and Mo85–O86 parted"}, {"state": "the surface after the step", "is": "a minimum", "lengths_Å": {"Mo85–O73": 1.89}, "bonded_neighbours_Å": {"O73": "Si49 1.66, Mo85 1.89", "Mo85": "O73 1.89, O86 2.36, Cl90 2.26, Cl87 2.26, Cl88 2.29"}, "loewdin_charges_e": {"O73": -0.67, "Mo85": 1.26, "mean of all atoms": 0.04}, "moments_muB": {"cell": 2.0, "Mo85": 1.56, "Cl90": 0.16}, "gap_eV": {"r²SCAN+rVV10": 1.54, "HSE06-D3(BJ)": 2.01}, "band_edges_from_the_vacuum_eV": {"r²SCAN+rVV10": {"highest_filled": -5.86, "lowest_empty": -4.32}, "HSE06-D3(BJ)": {"highest_filled": -6.19, "lowest_empty": -4.18}}, "dipole_e_Å": -0.43, "other_bonds_since_the_reactants": "Si49–O86 and Si52–O86 formed, and Si49–Si52 and Mo85–O86 parted"}, {"state": "the leaving gas", "is": "a molecule of HCl", "lengths_Å": {"H74–Cl89": 1.28}, "bonded_neighbours_Å": {"H74": "Cl89 1.28", "Cl89": "H74 1.28"}, "loewdin_charges_e": {"H74": 0.28, "Cl89": -0.19, "mean of all atoms": 0.05}, "homo_lumo_gap_eV": {"r²SCAN+rVV10": 7.77, "HSE06-D3(BJ)": 8.29}}], "vibrations_at_its_top": {"method": "r²SCAN+rVV10, harmonic, with imaginary wavenumbers written as negative", "moving_atoms": "H3Cl4MoO2Si2", "zero_point_energy_less_the_reactants_eV": -0.09, "wavenumbers_per_cm": [3404, 2210, 1218, 999, 913, 881, 812, 760, 655, 634, 597, 474, 458, 422, 421, 409, 378, 364, 351, 332, 259, 247, 204, 169, 153, 135, 125, 116, 93, 81, 74, 61, 55, 29, 25, -406]}, "positions_Å": {"the saddle": "Si49 2.95 5.15 14.89; Si52 5.19 2.98 15.07; O73 2.26 5.62 16.37; H74 2.39 6.77 16.79; Mo85 3.30 4.78 17.85; O86 4.09 4.15 15.63; Cl87 5.47 5.05 18.32; Cl88 2.83 2.55 17.89; Cl89 2.92 7.87 17.68; Cl90 2.19 5.20 19.76", "the surface after the step": "Si49 2.99 5.19 14.95; Si52 5.21 2.95 15.05; O73 2.49 5.76 16.43; Mo85 3.42 4.80 17.77; O86 4.08 4.08 15.61; Cl87 5.63 5.10 18.14; Cl88 2.70 2.65 18.08; Cl90 2.57 5.72 19.65"}, "notes_on_the_results": {"doubts": ["By the path's start, Si49–O86 and Si52–O86 formed, and Si49–Si52 and Mo85–O86 parted too. The energies include that.", "The total spin changes between the reactants apart and the path's start. The crossing between the spin states wasn't calculated, and may lie higher or slow the step."]}}], "other_sorts_that_were_searched": [{"sort": "addition of the face's O–H to its oxo ligand", "equation": "O–H* + MoOCl₄ → O–MoCl₄(OH)*", "outcome": "The potential ranked it behind those above, so DFT didn't follow it."}, {"sort": "exchange of its Cl with the face's Si–H", "equation": "Si–H* + MoOCl₄ → Si–MoOCl₃* + HCl", "outcome": "The potential ranked it behind those above, so DFT didn't follow it."}, {"sort": "a swap of its Cl for the hydrogen of the face's Si–H", "equation": "Si–H* + MoOCl₄ → Si–Cl* + MoHOCl₃", "outcome": "The potential ranked it behind those above, so DFT didn't follow it."}, {"sort": "addition of the face's Si–H to its oxo ligand", "equation": "Si–H* + MoOCl₄ → Si–(MoOCl₄·H)*", "outcome": "In DFT its product fell back, with no barrier."}], "rates": {"about": "Rates are by transition-state theory, from each named method's energies on r²SCAN+rVV10's structures, with a value for each temperature. The spread is the range of the methods' logarithms. rev-vdW-DF2 and optB88-vdW are close kin, so their agreement shows little. Gases are ideal, with their translation, rigid rotation, symmetry number and spin. Calculated vibrations are r²SCAN+rVV10's harmonic ones, of the whole molecule and of the surface's light atoms that it engages. A small imaginary one counts as real, and any under 50 cm⁻¹ is raised to that. Every site is taken to cover 0.2 nm², to match the calculated one, to ignore its neighbours and to trap each molecule that strikes it while it's empty. Desorption follows from that by detailed balance. “At once” marks a constant over kT/h, about 10¹³ s⁻¹, where this theory fails and no spread is given. A reaction's rate is how fast an unreacted site is converted for good, if that were its only reaction. A product can fall back until its by-product leaves, or until a further step uses it up, which is assumed to take a second. Only the time that a site spends unreacted is counted, so a rate can exceed that step's. The rate includes the wait for a molecule, so it can't exceed the collisions, and methods that all reach that limit may still differ on the barrier. Tunnelling, other conformers and a weakly bound molecule's free gliding are left out, so the spread isn't the whole error. These are single steps on an ideal face, and not rates of growth.", "celsius": [150, 250, 350, 450], "gas_pressure_Pa": 10, "log10_collisions_with_a_site_per_second": [4.2, 4.2, 4.1, 4.1], "the_whole_molecule": {"vibrations": "calculated", "entropy_of_adsorption_J_per_mol_K_at_250_C_and_1_bar": -174, "desorption": {"log10_prefactor_per_second_at_250_C": 17.0, "arrhenius_activation_energy_eV_at_250_C": {"r²SCAN+rVV10": 1.2, "rev-vdW-DF2": 1.02, "optB88-vdW": 1.21, "HSE06-D3(BJ)": 1.29}, "log10_rate_constant_per_second": {"r²SCAN+rVV10": [2.7, 5.4, 7.3, 8.6], "rev-vdW-DF2": [4.8, 7.2, 8.7, 9.8], "optB88-vdW": [2.6, 5.3, 7.2, 8.5], "HSE06-D3(BJ)": [1.6, 4.6, 6.6, 8.0], "spread": [3.2, 2.6, 2.1, 1.8]}}, "log10_share_of_sites_taken_if_it_did_not_react": {"r²SCAN+rVV10": [0.0, -1.3, -3.1, -4.5], "rev-vdW-DF2": [-0.7, -3.0, -4.6, -5.8], "optB88-vdW": [0.0, -1.2, -3.1, -4.4], "HSE06-D3(BJ)": [0.0, -0.6, -2.5, -3.9], "spread": [0.7, 2.4, 2.1, 1.9]}}, "reactions": [{"equation": "O–H* + MoOCl₄ → O–MoOCl₃* + HCl", "vibrations": "calculated", "over_its_transition_state_from_the_bound_molecule": {"log10_rate_constant_per_second": {"r²SCAN+rVV10": ["at once", "at once", "at once", "at once"], "rev-vdW-DF2": ["at once", "at once", "at once", "at once"], "optB88-vdW": ["at once", "at once", "at once", "at once"], "HSE06-D3(BJ)": ["at once", "at once", "at once", "at once"]}}, "log10_reverse_rate_constant_per_second": {"r²SCAN+rVV10": [9.5, 9.9, 10.3, 10.5], "rev-vdW-DF2": [9.2, 9.7, 10.1, 10.3], "optB88-vdW": [8.9, 9.5, 9.9, 10.2], "HSE06-D3(BJ)": [8.3, 9.0, 9.5, 9.9], "spread": [1.2, 0.9, 0.8, 0.6]}, "desorption_of_its_by_product": {"log10_rate_constant_per_second": {"r²SCAN+rVV10": [12.5, "at once", "at once", "at once"], "rev-vdW-DF2": [12.7, "at once", "at once", "at once"], "optB88-vdW": [12.2, 12.7, "at once", "at once"], "HSE06-D3(BJ)": [12.2, 12.8, "at once", "at once"], "spread": [0.5, null, null, null]}}, "log10_chance_that_a_colliding_molecule_reacts_before_it_leaves": {"r²SCAN+rVV10": [0.0, 0.0, 0.0, 0.0], "rev-vdW-DF2": [0.0, 0.0, 0.0, 0.0], "optB88-vdW": [0.0, 0.0, 0.0, 0.0], "HSE06-D3(BJ)": [0.0, 0.0, 0.0, 0.0], "spread": [0.0, 0.0, 0.0, 0.0]}, "log10_rate_per_site_per_second": {"r²SCAN+rVV10": [4.2, 4.2, 4.1, 4.1], "rev-vdW-DF2": [4.2, 4.2, 4.1, 4.1], "optB88-vdW": [4.2, 4.2, 4.1, 4.1], "HSE06-D3(BJ)": [4.2, 4.2, 4.1, 4.1], "spread": [0.0, 0.0, 0.0, 0.0]}}]}, "notes_on_the_results": {"doubts": ["In r²SCAN+rVV10 the bound molecule closes the slab's gap, so part of an electron has probably moved between them, and the binding may depend more than usual on the cell and the functional.", "One of its paths starts from a minimum at about -2.6 eV in r²SCAN+rVV10, which lies below the bound molecule but wasn't counted as whole. A molecule that settles there is held more firmly, and may face higher barriers, than is given."]}, "run_times": ["placing of the adsorbate's starts, by geometry alone: 2 s on 4 vCPUs (AMD EPYC).", "relaxations with a learned potential, and not DFT, 2 runs (90 atoms): 2 to 31 s each on one shared H100.", "anneals by molecular dynamics, and relaxations with a learned potential, and not DFT, 2 runs (88 to 90 atoms): 28 to 72 s each on one shared H100.", "search for poses with the learned potential PET-MAD-S 1.6.0 and D3 (90 atoms): 783 s on 16 vCPUs (AMD EPYC).", "r²SCAN+rVV10 relaxation, with the learned potential PET-MAD choosing the steps, 13 runs (84 to 90 atoms): 39 to 1,590 s each on 16 vCPUs (AMD EPYC, Intel Xeon).", "r²SCAN+rVV10 single point, with a search for lower electronic states, 26 runs (84 to 90 atoms): 63 to 1,431 s each on 16 vCPUs (AMD EPYC, Intel Xeon).", "r²SCAN+rVV10 relaxation of a molecule in the DFT code, with the learned potential PET-MAD choosing the steps, 2 runs (2 to 6 atoms): 19 to 37 s each on 8 vCPUs (AMD EPYC, Intel Xeon).", "r²SCAN+rVV10 single point of a molecule in the DFT code, with a search for lower electronic states, 2 runs (2 to 6 atoms): 17 to 23 s each on 8 vCPUs (AMD EPYC, Intel Xeon).", "search for the step's paths with the learned potential PET-MAD and D3(BJ), 5 runs (90 atoms): 2,317 to 4,409 s each on 16 vCPUs (AMD EPYC, Intel Xeon).", "first guesses at the step's saddles with the learned potential PET-MAD and D3(BJ), 5 runs (90 atoms): 159 to 473 s each on 16 vCPUs (AMD EPYC, Intel Xeon).", "searches for saddles and their ends with a learned potential, and not DFT, 15 runs (90 atoms): 11 to 417 s each on one shared H100.", "turning groups about their bonds, with no energies, 5 runs: 2 to 4 s each on 4 vCPUs (AMD EPYC).", "checks of the proposed structures with the learned potential PET-MAD and D3(BJ), 5 runs (90 atoms): 166 to 892 s each on 8 vCPUs (AMD EPYC).", "r²SCAN+rVV10 search for saddles and their ends in the DFT code, with the learned potential PET-MAD choosing the steps, 4 runs (90 atoms): 565 to 17,054 s each on 32 vCPUs (AMD EPYC, Intel Xeon).", "r²SCAN+rVV10 search for saddles and their ends in the DFT code, with the learned potential PET-MAD choosing the steps, 6 runs (90 atoms): 907 to 24,032 s each on 16 vCPUs (AMD EPYC, Intel Xeon).", "rev-vdW-DF2 single point of a molecule in the DFT code, with a search for lower electronic states, 2 runs (2 to 6 atoms): 17 to 56 s each on 8 vCPUs (Intel Xeon).", "optB88-vdW single point of a molecule in the DFT code, with a search for lower electronic states, 2 runs (2 to 6 atoms): 17 to 19 s each on 8 vCPUs (AMD EPYC, Intel Xeon).", "HSE06-D3(BJ) single point of a molecule in the DFT code, with a search for lower electronic states, 2 runs (2 to 6 atoms): 14 to 29 s each on 8 vCPUs (AMD EPYC, Intel Xeon).", "rev-vdW-DF2 single point, with a search for lower electronic states, 2 runs (84 to 90 atoms): 107 to 463 s each on 16 vCPUs (Intel Xeon).", "optB88-vdW single point, with a search for lower electronic states, 2 runs (84 to 90 atoms): 38 to 170 s each on 16 vCPUs (AMD EPYC).", "HSE06-D3(BJ) single point, with a search for lower electronic states, 2 runs (84 to 90 atoms): 237 to 1,033 s each on 16 vCPUs (AMD EPYC, Intel Xeon).", "rev-vdW-DF2 single points on 4 structures in the DFT code, with a search for lower electronic states (90 atoms): 978 s on 16 vCPUs (Intel Xeon).", "optB88-vdW single points on 4 structures in the DFT code, with a search for lower electronic states (90 atoms): 977 s on 16 vCPUs (Intel Xeon).", "HSE06-D3(BJ) single points on 4 structures in the DFT code, with a search for lower electronic states (90 atoms): 4,259 s on 16 vCPUs (Intel Xeon).", "r²SCAN+rVV10 force constants by finite differences in the DFT code, 7 runs (84 to 90 atoms): 153 to 2,958 s each on 16 vCPUs (AMD EPYC, Intel Xeon).", "r²SCAN+rVV10 force constants by finite differences in the DFT code, 2 runs (2 to 6 atoms): 35 to 155 s each on 8 vCPUs (AMD EPYC)."]}